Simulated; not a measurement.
{"formula": "NiGeTe4", "space_group": "P2/m", "property": "Bader charges", "method": {"name": "r²SCAN+rVV10, with Bader's analysis of the density", "program": "our DFT code", "known_error": "In our tests on over 100 crystals, our DFT code's and VASP's mean charges of an element differed by 0.01 e in the median, and by about 0.3 e at most, in perchlorates, where our DFT code's match a calculation with all the electrons."}, "notes": ["A Bader charge is not an oxidation state: in a salt it's usually smaller, and in an alloy it also counts how the atoms share the space.", "Our own script averages the atoms' charges, and gives any maximum of the density on a bond between two like atoms of a non-metal or metalloid to those atoms.", "Electrons between the atoms, as in an electride, count as an atom's unless the density has a maximum there.", "The values leave out spin–orbit coupling."], "structure": {"cell": {"a": 6.37, "b": 3.872, "c": 6.654, "beta": 110.89}, "sites": [["Ni", "1a", 0, 0, 0], ["Ge", "1f", 0, 0.5, 0.5], ["Te", "2m", 0.2621, 0, 0.7798], ["Te", "2n", 0.2434, 0.5, 0.2266]], "relaxed_in": "r²SCAN+rVV10", "starting_structure": "a calculated one from the Alexandria database"}, "values": {"mean_charges_e": {"Ni": 0.13, "Ge": 0.4, "Te": -0.13}, "mean_basin_volumes_Å3": {"Ni": 12.4, "Ge": 17.0, "Te": 31.0}}, "ground_state": {"method": "r²SCAN+rVV10", "program": "our DFT code", "energy_above_hull_meV_per_atom": 88, "magnetic_order": "none"}, "run_times": {"this_property": ["Our DFT code, r²SCAN+rVV10 single point with Bader charges (6 atoms, 560 k-points): 20 s on 16 vCPUs (Intel Xeon)."]}}